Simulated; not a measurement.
{"material": "amorphous SiO₂/largely crystalline HfO₂ with an oxide layer of 75% Al and 25% Ga", "family": "dipole layers between amorphous silica and largely crystalline hafnia", "design": {"dopant": "Ga", "codopant": "Al", "share": 75}, "added_cations_1e14_per_cm2": {"Al": 5.44, "Ga": 1.81}, "method": "Learned potentials made this structure. NEP89 quenched the two films, and PET-MAD relaxed them, and then, with every mass set to 25 u, melted the middle of the stack at 5000 K, held it at 3200 K for 4.5 ps, cooled it to 1400 K in 9 ps and then to 100 K, and relaxed it. r²SCAN at 500 eV (PAW, Γ point, dipole correction) then relaxed it for up to 12 steps, towards 0.12 eV/Å. Atoms tagged 0 stayed where the potentials put them, and those tagged 2 moved as one body. The undoped stacks' and crystalline oxides' values were calculated beforehand in the DFT code, with the same PAW files. A threshold shift is the vacuum step of a blank, which is the same stack with a layer of HfO₂, less this stack's.", "check_against_measurements": "This method missed its check: for six elements, differences between mean shifts were 0.32 V off, where 0.25 was allowed and predicting no change gives 0.44. That supports a large change's direction, and not its size. The other quantities are unchecked. Measured with Al alone, in other stacks: +40 mV for each 10¹⁴/cm² (Suarez-Segovia et al., IEEE Electron Device Letters), and +0.12 V for 0.56 nm of its oxide (Zheng et al., IEEE Transactions on Electron Devices, 2022). No measured shift was compared for Ga.", "limits": "There is no silicon channel, gate metal or fixed charge, and the layer was put at the interface by hand. The potentials have no explicit long-range electrostatics. PET-MAD's energies favour large dipoles more than r²SCAN's do, so it probably exaggerates differences between layers. The slab's free faces can set its gap. The melt's height is fixed by an assumed volume for each oxide, which the added thickness mostly repeats.", "note": "This is one small glass. Its step scatters from glass to glass by 0.6 to 1.2 V, depending on the layer, so only the mean of many is a prediction. A state's shares are as the DFT code divides it among the atoms, and another division would give other shares.", "zero_of_the_shifts": "The blank only adds HfO₂ to HfO₂, which should shift nothing, yet its vacuum step lies 0.26 ± 0.05 V from that of the stack with no layer, for an unknown cause. So the zero of these shifts is unsure by about that much, and those from the blank were mostly more negative than the measured ones.", "threshold_shift_of_all_cells_V": {"mean": 0.193, "standard_error": 0.076, "cells": 128, "mean_from_the_stack_with_no_layer": 0.458}, "r2SCAN": {"vacuum_step_hafnia_less_silica_eV": -2.428, "slab_gap_eV": 3.66, "highest_filled_state_shares": {"O": 0.94, "Si": 0.01, "Hf": 0.01, "Ga": 0.02, "Al": 0.03}, "lowest_empty_state_shares": {"O": 0.41, "Si": 0.0, "Hf": 0.58, "Ga": 0.0, "Al": 0.0}, "threshold_shift_V": 0.484, "largest_force_left_eV_per_angstrom": 0.052, "dopants": {"Al": {"effective_coordination_number": 3.98, "oxygen_bond_angstrom": 1.784, "share_of_its_oxygens_on_Si": 0.35, "share_of_its_oxygens_on_Hf": 0.6}, "Ga": {"effective_coordination_number": 3.84, "oxygen_bond_angstrom": 1.847, "share_of_its_oxygens_on_Si": 0.62, "share_of_its_oxygens_on_Hf": 0.38}}, "Si_O_Si_bridges": 42, "oxygens_on_one_Si": 12, "O_O_bonds": 0}, "structure_from_the_learned_potentials": {"cell_angstrom": [10.5, 10.5, 29.0], "elements": "O O O O O Si Si O Si Si Si Si O O O O O O Si O O O Si O Si Si O Si Si O O O O O O Si O O O O Si O O O O Si Si Si O O O Si Si Si O O O O O O O Si O O O Si O O Si Si O O Hf Hf O Hf Hf O Hf O O O O O Hf O O O O Hf O O Hf Hf Hf Hf Hf O Hf O O Hf Hf O O O O O O O O Hf O O Hf O Hf O O O O O Hf O O Hf O O O O O Hf O O O O Hf O Hf O O O Hf O Ga O O O Ga Al Al O O O O Al Al O O O O O Al Al", "tags": "11100010101011010011110001001100010111001110101101010011110111000111000021212112221112111112212111112221211122222222222121111112212221112112122211111111111111111111", "positions_angstrom": [[7.817, 0.454, 10.649], [1.09, 7.926, 9.684], [10.099, 6.428, 13.787], [3.056, 2.138, 5.587], [9.836, 2.84, 7.88], [6.588, 8.017, 8.837], [8.046, 7.466, 16.224], [6.633, 6.939, 7.633], [2.692, 8.218, 9.588], [5.746, 5.693, 7.145], [5.718, 3.497, 11.554], [9.728, 3.36, 6.326], [9.691, 9.303, 10.706], [3.616, 0.784, 13.78], [7.892, 8.933, 8.682], [3.046, 1.297, 11.197], [4.562, 0.267, 6.754], [6.863, 2.815, 7.82], [6.343, 6.554, 11.775], [1.175, 2.839, 12.208], [7.121, 2.728, 11.875], [6.504, 7.358, 10.338], [1.737, 2.535, 6.421], [1.404, 1.349, 7.497], [3.181, 6.99, 7.0], [0.63, 6.427, 10.186], [0.522, 5.616, 8.829], [4.098, 9.515, 7.621], [0.041, 9.376, 12.111], [0.288, 1.857, 17.309], [2.936, 9.624, 8.773], [5.341, 8.984, 8.51], [10.031, 4.957, 6.451], [0.861, 0.259, 12.079], [1.696, 6.51, 6.599], [1.459, 1.52, 11.309], [3.296, 8.063, 11.102], [2.814, 6.433, 13.482], [3.284, 7.019, 8.635], [5.412, 4.876, 8.506], [4.151, 1.359, 12.393], [0.652, 1.716, 9.939], [5.748, 5.071, 11.433], [1.871, 3.975, 7.189], [4.568, 2.944, 12.557], [6.883, 3.196, 6.225], [9.292, 5.796, 12.548], [0.133, 3.249, 13.361], [3.531, 8.483, 6.498], [10.379, 1.915, 14.318], [0.426, 2.668, 5.465], [2.35, 7.175, 12.138], [5.512, 3.273, 8.62], [0.095, 1.511, 8.452], [9.789, 6.269, 11.06], [9.469, 4.156, 12.737], [1.814, 5.94, 11.189], [7.084, 7.86, 15.045], [6.562, 4.777, 6.096], [5.503, 0.576, 11.907], [8.369, 0.832, 15.942], [8.72, 10.016, 9.602], [9.449, 0.382, 8.355], [4.343, 6.039, 6.42], [8.344, 2.953, 5.618], [7.036, 1.098, 11.927], [5.352, 2.832, 10.12], [5.407, 7.255, 12.844], [0.892, 5.282, 7.291], [4.426, 1.811, 6.378], [4.299, 2.592, 7.801], [5.72, 2.302, 5.53], [7.345, 1.843, 23.105], [0.398, 3.073, 19.229], [2.092, 0.7, 23.524], [0.215, 8.405, 19.449], [3.845, 1.85, 23.104], [5.634, 9.502, 19.812], [9.053, 0.462, 17.907], [2.09, 5.953, 23.532], [0.342, 3.103, 21.526], [9.092, 8.393, 23.474], [5.673, 6.974, 19.577], [0.358, 9.87, 18.043], [3.736, 3.144, 19.24], [5.597, 0.699, 23.528], [4.773, 3.84, 17.534], [4.161, 1.304, 18.654], [3.789, 6.367, 18.085], [7.465, 3.124, 19.441], [2.242, 3.443, 17.595], [0.34, 5.628, 21.718], [3.84, 7.103, 23.102], [2.257, 0.281, 18.295], [9.093, 9.761, 21.996], [5.702, 5.637, 17.938], [7.355, 8.22, 19.382], [5.567, 4.073, 19.864], [1.952, 5.536, 17.881], [7.471, 9.611, 17.884], [9.09, 5.951, 23.535], [0.342, 1.846, 23.105], [5.594, 9.764, 21.999], [3.818, 9.358, 17.927], [5.592, 5.955, 23.531], [1.921, 1.771, 19.588], [9.178, 7.058, 19.104], [2.135, 4.421, 19.829], [7.345, 0.378, 21.707], [5.592, 3.142, 23.479], [9.093, 3.138, 23.487], [2.092, 9.767, 21.996], [2.089, 8.394, 23.468], [0.342, 8.354, 21.515], [7.343, 7.1, 23.104], [0.342, 0.381, 21.709], [9.092, 4.51, 22.013], [7.352, 3.101, 21.526], [5.589, 8.396, 23.474], [0.926, 4.059, 14.537], [3.843, 8.355, 21.516], [8.932, 6.002, 16.366], [1.624, 2.481, 15.917], [1.688, 7.097, 19.099], [7.49, 4.574, 18.054], [5.632, 0.086, 17.992], [2.143, 9.451, 19.891], [7.347, 8.35, 21.518], [3.841, 5.628, 21.719], [6.951, 1.584, 18.284], [3.846, 0.381, 21.712], [5.592, 4.516, 22.01], [2.094, 3.141, 23.479], [9.22, 1.866, 19.34], [9.131, 4.329, 19.906], [6.12, 2.918, 15.144], [0.341, 7.102, 23.101], [4.079, 8.609, 15.102], [3.815, 7.994, 19.388], [9.091, 0.694, 23.525], [9.015, 9.57, 19.875], [7.344, 5.627, 21.718], [2.09, 4.514, 22.008], [3.844, 3.103, 21.522], [9.209, 0.446, 14.317], [1.096, 8.189, 12.413], [9.472, 8.294, 16.117], [7.755, 6.222, 12.512], [5.337, 7.388, 14.67], [10.294, 6.809, 15.455], [9.02, 5.484, 18.201], [7.511, 0.838, 13.52], [1.431, 6.241, 15.987], [5.35, 5.751, 15.831], [5.497, 0.342, 15.956], [3.927, 10.305, 15.193], [2.233, 5.297, 14.626], [7.086, 7.191, 17.551], [2.609, 0.731, 16.22], [3.231, 3.954, 15.226], [9.596, 9.474, 13.414], [0.089, 4.728, 17.972], [4.93, 3.99, 15.728], [6.764, 1.354, 15.185]]}, "structure_after_r2SCAN": {"cell_angstrom": [10.5, 10.5, 29.0], "elements": "O O O O O Si Si O Si Si Si Si O O O O O O Si O O O Si O Si Si O Si Si O O O O O O Si O O O O Si O O O O Si Si Si O O O Si Si Si O O O O O O O Si O O O Si O O Si Si O O Hf Hf O Hf Hf O Hf O O O O O Hf O O O O Hf O O Hf Hf Hf Hf Hf O Hf O O Hf Hf O O O O O O O O Hf O O Hf O Hf O O O O O Hf O O Hf O O O O O Hf O O O O Hf O Hf O O O Hf O Ga O O O Ga Al Al O O O O Al Al O O O O O Al Al", "tags": "11100010101011010011110001001100010111001110101101010011110111000111000021212112221112111112212111112221211122222222222121111112212221112112122211111111111111111111", "positions_angstrom": [[7.794, 0.49, 10.603], [1.064, 7.966, 9.622], [10.1, 6.596, 13.655], [3.056, 2.138, 5.587], [9.836, 2.84, 7.88], [6.588, 8.017, 8.837], [8.015, 7.753, 16.051], [6.633, 6.939, 7.633], [2.67, 8.228, 9.547], [5.746, 5.693, 7.145], [5.723, 3.578, 11.526], [9.728, 3.36, 6.326], [9.718, 9.401, 10.694], [3.519, 0.909, 13.65], [7.892, 8.933, 8.682], [3.039, 1.439, 11.089], [4.562, 0.267, 6.754], [6.863, 2.815, 7.82], [6.319, 6.638, 11.757], [1.18, 3.0, 12.126], [7.13, 2.804, 11.806], [6.516, 7.386, 10.322], [1.737, 2.535, 6.421], [1.404, 1.349, 7.497], [3.181, 6.99, 7.0], [0.578, 6.492, 10.146], [0.522, 5.616, 8.829], [4.098, 9.515, 7.621], [0.055, 9.53, 12.092], [0.312, 2.146, 17.21], [2.936, 9.624, 8.773], [5.341, 8.984, 8.51], [10.031, 4.957, 6.451], [0.871, 0.417, 12.085], [1.696, 6.51, 6.599], [1.461, 1.652, 11.268], [3.284, 8.118, 11.047], [2.866, 6.616, 13.424], [3.284, 7.019, 8.635], [5.412, 4.876, 8.506], [4.128, 1.468, 12.295], [0.605, 1.786, 9.933], [5.741, 5.149, 11.438], [1.871, 3.975, 7.189], [4.574, 3.031, 12.53], [6.883, 3.196, 6.225], [9.25, 5.933, 12.467], [0.119, 3.415, 13.256], [3.531, 8.483, 6.498], [10.378, 2.099, 14.232], [0.426, 2.668, 5.465], [2.323, 7.304, 12.093], [5.512, 3.273, 8.62], [0.095, 1.511, 8.452], [9.697, 6.394, 10.966], [9.435, 4.297, 12.65], [1.715, 6.044, 11.222], [7.043, 8.174, 14.891], [6.562, 4.777, 6.096], [5.481, 0.662, 11.858], [8.346, 1.124, 15.839], [8.708, 10.036, 9.58], [9.449, 0.382, 8.355], [4.343, 6.039, 6.42], [8.344, 2.953, 5.618], [7.019, 1.173, 11.854], [5.337, 2.868, 10.123], [5.372, 7.412, 12.754], [0.892, 5.282, 7.291], [4.426, 1.811, 6.378], [4.299, 2.592, 7.801], [5.72, 2.302, 5.53], [7.292, 2.197, 22.912], [0.363, 3.409, 19.064], [2.039, 1.054, 23.331], [0.165, 8.724, 19.258], [3.792, 2.204, 22.911], [5.582, 9.841, 19.638], [9.0, 0.78, 17.798], [2.037, 6.307, 23.339], [0.289, 3.457, 21.332], [9.04, 8.747, 23.28], [5.618, 7.318, 19.399], [0.301, 10.178, 17.865], [3.692, 3.465, 19.064], [5.544, 1.054, 23.334], [4.758, 4.132, 17.369], [4.108, 1.628, 18.499], [3.748, 6.69, 17.915], [7.407, 3.463, 19.253], [2.213, 3.762, 17.442], [0.287, 5.983, 21.524], [3.787, 7.457, 22.909], [2.188, 0.627, 18.146], [9.04, 10.115, 21.802], [5.656, 5.953, 17.767], [7.296, 8.541, 19.192], [5.52, 4.435, 19.685], [1.923, 5.85, 17.716], [7.41, 9.922, 17.711], [9.037, 6.305, 23.342], [0.289, 2.2, 22.912], [5.541, 10.118, 21.806], [3.763, 9.686, 17.754], [5.539, 6.31, 23.338], [1.884, 2.113, 19.455], [9.129, 7.389, 18.922], [2.092, 4.767, 19.656], [7.292, 0.732, 21.514], [5.539, 3.496, 23.286], [9.04, 3.492, 23.294], [2.039, 10.121, 21.802], [2.036, 8.748, 23.275], [0.288, 8.709, 21.322], [7.29, 7.454, 22.911], [0.288, 0.736, 21.516], [9.039, 4.864, 21.819], [7.299, 3.455, 21.333], [5.536, 8.75, 23.281], [0.909, 4.266, 14.406], [3.79, 8.709, 21.322], [8.886, 6.286, 16.201], [1.615, 2.744, 15.77], [1.641, 7.434, 18.908], [7.448, 4.898, 17.873], [5.577, 0.412, 17.832], [2.082, 9.789, 19.712], [7.294, 8.704, 21.324], [3.788, 5.982, 21.526], [6.905, 1.892, 18.147], [3.793, 0.735, 21.518], [5.539, 4.87, 21.816], [2.041, 3.495, 23.286], [9.168, 2.23, 19.176], [9.07, 4.691, 19.719], [6.158, 3.193, 15.008], [0.288, 7.456, 22.908], [4.046, 8.834, 15.028], [3.757, 8.323, 19.197], [9.038, 1.049, 23.332], [8.967, 9.92, 19.685], [7.291, 5.981, 21.525], [2.037, 4.868, 21.815], [3.791, 3.457, 21.329], [9.198, 0.619, 14.255], [1.117, 8.358, 12.387], [9.455, 8.564, 15.95], [7.714, 6.337, 12.528], [5.301, 7.637, 14.549], [10.264, 7.069, 15.294], [8.981, 5.797, 18.04], [7.496, 0.962, 13.451], [1.392, 6.488, 15.823], [5.326, 6.013, 15.678], [5.452, 0.632, 15.799], [3.878, 10.525, 15.096], [2.209, 5.497, 14.512], [7.049, 7.492, 17.379], [2.595, 1.01, 16.087], [3.227, 4.165, 15.091], [9.606, 9.636, 13.388], [0.055, 5.057, 17.812], [4.936, 4.244, 15.566], [6.754, 1.612, 15.045]]}, "run_times": ["melt and quench of 2 cells with the learned potential PET-MAD, 64 runs (164 atoms): 2,020 to 6,448 s each on 4 vCPUs (AMD EPYC, Intel Xeon).", "r²SCAN relaxation, 128 runs (164 atoms): 102 to 666 s each on 16 vCPUs (AMD EPYC, Intel Xeon).", "HSE06 single point, 4 runs (164 atoms): 408 to 1,128 s each on 16 vCPUs (AMD EPYC, Intel Xeon)."]}